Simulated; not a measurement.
{"formula": "FeAl3", "space_group": "P4_2/mnm", "property": "point defect", "of": {"defect": "C on Al's site", "site": ["Al", "4c", 0, 0.5, 0]}, "method": {"name": "r²SCAN supercell at one k-point, searched from several starting structures in PBEsol, corrected for its size, and set against HSE06's band edges", "program": "VASP 6.6.1, with our DFT code for the band edges and the permittivity, and pydefect 0.10.1 for the correction"}, "notes": ["This method can miss carriers that trap themselves on low-spin Co in its oxides, so it may miss one on Fe here, and a shallow level may in truth be deep.", "Only the nearest neighbours are listed, so longer bonds may be left out. HSE06 may make the gap of a non-magnetic compound of Fe far too wide, as it does pyrite's by over 1 eV, so levels may lie nearer one edge or both than is given. The edges' error also passes into the formation energies of charged states, and of those with a shallow or localised carrier.", "The remaining notes are on the crystal's structure and ground state.", "r²SCAN puts the magnetic metals Cr, Fe and Co too low in energy beside many of their compounds, so one that has been made can seem unstable, most of all where that element is among its competing phases.", "In an intermetallic compound, boride, carbide or silicide of a transition metal, the gap in r²SCAN can be too wide as well as too narrow."], "caution": "Some of these results are doubtful; see the notes after them.", "structure": {"cell": {"a": 6.239, "c": 6.265}, "sites": [["Fe", "4f", 0.1544, 0.1544, 0], ["Al", "4c", 0, 0.5, 0], ["Al", "8j", 0.344, 0.344, 0.2628]], "relaxed_in": "r²SCAN", "starting_structure": "a calculated one from the Alexandria database"}, "values": {"host_band_gap_eV": 0.66, "stable_charges": [1, 0], "transition_levels": [{"charges": "+1/0", "above_valence_band_eV": 0.65, "below_conduction_band_eV": 0.01, "kind": "shallow donor"}], "formation_energy_with_fermi_level_at_valence_band_top_eV": {"+1": 2.75, "0": 3.4, "-1": 4.36}, "formation_energy_with_fermi_level_in_mid_gap_eV": 3.08, "growth_for_these_energies": {"favours_the_defect": "most", "chemical_potentials_from_elements_at_0_K_eV": {"C": -0.32, "Al": -0.15}, "in_equilibrium_with": ["the phases into which the crystal would decompose, in its place", "solid FeAl₂ (structure by analogy)", "solid Fe₄Al₁₃ from the Materials Project", "solid Al₄C₃ from the Materials Project"]}}, "ground_state": {"method": "r²SCAN", "program": "our DFT code", "energy_above_hull_meV_per_atom": 19, "magnetic_order": "none"}, "notes_on_the_results": {"notes": ["Charges from +1 to −3 were calculated, in a supercell of 64 atoms whose images lie 10.8 Å apart. There, at one mean-value k-point, away from Γ, VASP relaxed 22 defect structures with PBEsol, and then, with r²SCAN, the best at each charge that the defect held. A relaxation stops, often at its first step in the second functional, once it is predicted to gain under 4 meV more in the first or 8 meV in the second, and that gain is counted. One that runs out of steps may have up to 50 meV left. The size correction (after Kumagai and Oba) uses a static permittivity of 34 to 53 by axis. Of two sites it is on the one that is lowest at a charge of +1, by 0.44 eV in PBEsol. Its other charges were started only there, and on another site its levels may differ.", "Aligned by the mean electrostatic potential, HSE06's valence-band top lies 0.29 eV below r²SCAN's, and its conduction-band bottom 0.10 eV above r²SCAN's, whose gap is 0.27 eV with the supercell's settings. Unless it is said below, a deep level stays put while those edges move, so its depth changes by that edge's shift.", "The level (+1/0) is shallow: no deeper state of its electron was found by a search that began in PBEsol, and a hydrogen-like model with a calculated band mass of 0.98 free-electron masses binds it by under 0.01 eV. No negative state was found to be stable in the gap (though the crossing (+1/−1) lies only 0.14 eV inside the conduction band).", "At a charge of +1, it has 2 Fe at 1.86 Å and 8 Al at 2.69 to 2.88 Å, where Al had 2 Fe at 2.36 Å and 8 Al at 2.79 to 2.87 Å.", "At a charge of −1 it or the atoms near it can rearrange, but the best such structure that was found misses being stable by 0.30 eV where it comes nearest: it has 1 Fe at 1.79 Å and 4 Al at 2.18 to 2.35 Å, where Al had 2 Fe at 2.36 Å and 8 Al at 2.79 to 2.87 Å (of which 1 Fe is now 3.19 Å away and 4 Al are now 3.14 to 3.73 Å away), and lies 1.1 Å off the site.", "These energies put the crystal 19 meV per atom above its competing phases of other formulas, which is within the functional's error, so it is taken as level with them, which narrows the chemical potentials' range or fixes them.", "With the Fermi level at the valence-band top, the formation energy is 5.08 eV at a charge of −2 and 6.21 eV at −3. By these runs those charges are never stable, and in a larger cell the defect may not keep them."], "on_the_method": {"known_error": "Twenty donors' levels were 0.15 eV from measured ones on average, but the seven deeper than 0.1 eV were 0.4 off and the worst 1.4; formation energies were 0.5 eV off for Schottky and Frenkel pairs, nearly all in halides, and a like calculation of neutral oxygen vacancies was 0.8 eV off."}}, "run_times": {"this_property": ["Our DFT code, r²SCAN single point (16 atoms, 36 k-points): 6 s on 4 vCPUs (Intel Xeon Platinum 8488C).", "Our DFT code, HSE06 single point with band energies (16 atoms, 54 k-points, bands at 3 k-points): 60 s on 16 vCPUs (Intel Xeon).", "Our DFT code, r²SCAN single point with band energies (16 atoms, 5×5×5 k-mesh, bands at 4 k-points): 8 s on 4 vCPUs (Intel Xeon 6975P-C).", "Our DFT code, r²SCAN DFPT Γ-point phonons, permittivity and Born charges with their ground state (16 atoms, 5×5×5 k-mesh, further k-points of its own for the field's response): 42 s on 16 vCPUs (AMD EPYC).", "pydefect, finite-size charge corrections, 23 runs: 2 to 5 s each on 4 vCPUs, summing to 77 s.", "Its runs, timed or not, include those on the perfect crystal, and any on an element, but not those behind its hull of competing phases."]}}